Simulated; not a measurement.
{"formula": "Y2TiRh5B2", "space_group": "P4/mbm", "property": "Bader charges", "method": {"name": "r²SCAN, with Bader's analysis of the density", "program": "our DFT code", "known_error": "In our tests on over 100 crystals, our DFT code's and VASP's mean charges of an element differed by 0.01 e in the median, and by about 0.3 e at most, in perchlorates, where our DFT code's match a calculation with all the electrons."}, "notes": ["Sites are numbered by element in the order of the structure's list, and are given only where an element's atoms differ by 0.05 e or more.", "A Bader charge is not an oxidation state: in a salt it's usually smaller, and in an alloy it also counts how the atoms share the space.", "Our own script averages the atoms' charges, and gives any maximum of the density on a bond between two like atoms of a non-metal or metalloid to those atoms.", "Electrons between the atoms, as in an electride, count as an atom's unless the density has a maximum there."], "values": {"mean_charges_e": {"Y": 1.7, "Ti": 1.46, "Rh": -0.89, "B": -0.21}, "charges_of_unlike_sites_e": {"Rh1": -0.56, "Rh2": -0.97}, "mean_basin_volumes_Å3": {"Y": 12.9, "Ti": 10.2, "Rh": 18.3, "B": 8.2}}, "structure": {"cell": {"a": 9.512, "c": 3.185}, "sites": [["Y", "4g", 0.1754, 0.6754, 0], ["Ti", "2a", 0, 0, 0], ["Rh", "2c", 0, 0.5, 0.5], ["Rh", "8j", 0.0697, 0.2202, 0.5], ["B", "4g", 0.3792, 0.8792, 0]], "relaxed_in": "r²SCAN", "starting_structure": "a calculated one from the Alexandria database"}, "ground_state": {"method": "r²SCAN", "program": "our DFT code", "energy_above_hull_meV_per_atom": 30, "magnetic_order": "none"}, "run_times": {"this_property": ["Our DFT code, r²SCAN single point with Bader charges (20 atoms, 324 k-points): 25 s on 16 vCPUs (Intel Xeon)."]}}